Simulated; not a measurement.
{"formula": "Tl2Ce2MnSe6", "space_group": "C2/m", "property": "effective masses", "method": {"name": "r²SCAN+rVV10 without spin–orbit coupling or phonons, as the bare bands' conductivity masses, averaged over each edge's carriers at 300 K", "program": "The DFT code and BoltzTraP2 26.3.1"}, "notes": ["A carrier's mass is the harmonic mean over directions.", "The distance to the next band is the least at one k-point, among the states within 0.1 eV of the edge.", "A density-of-states mass is that of one band with both spins which would hold as many carriers.", "Spin–orbit coupling on its heavy atoms can change the masses markedly.", "The moments are held in their order, which a real crystal may have lost at 300 K. Another order, even of nearly the same energy, can halve or double a heavy mass.", "Values are capped at 50 mₑ. A heavier mass is only rough, and the interpolation's noise can make it far too light.", "Coordinates of k are in the reciprocal axes of the conventional cell.", "The remaining notes are on the crystal's structure and ground state.", "r²SCAN leaves the 4f electron of trivalent Ce at the Fermi level, which can make an insulator a metal. A partly filled 4f shell has several states in r²SCAN, and a calculation can end in one that is up to 0.1 eV per atom above the lowest.", "Without a U, the gap in r²SCAN+rVV10 of a compound with moments on an open d shell can be several times too narrow.", "r²SCAN+rVV10 can choose the wrong magnetic order, or give one to a crystal that really has none."], "caution": "Some of these results are doubtful; see the notes after them.", "structure": {"cell": {"a": 7.083, "b": 12.211, "c": 7.988, "beta": 107.31}, "sites": [["Tl", "4g", 0, 0.1689, 0], ["Ce", "4h", 0, 0.3334, 0.5], ["Mn", "2c", 0, 0, 0.5], ["Se", "4i", 0.2495, 0, 0.3001], ["Se", "8j", 0.2316, 0.162, 0.7043]], "relaxed_in": "r²SCAN+rVV10", "starting_structure": "a calculated one from the Alexandria database"}, "values": {"electron_mass_mₑ": "over 50", "electron_masses_by_direction_mₑ": {"along a": "over 50", "along b": "over 50", "normal to the ab plane": "over 50"}, "electron_density_of_states_mass_mₑ": 20, "effective_density_of_conduction_states_at_300_K_per_cm3": 2.3e+21, "conduction_bottom_at": "Γ", "distance_to_the_next_conduction_band_of_its_spin_eV": 0.0, "distance_to_the_conduction_bottom_of_the_other_spin_eV": 0.12, "hole_mass_mₑ": 3.0, "hole_masses_by_direction_mₑ": {"at 10° from [101]": 1.7, "along b": 3.9, "at 18° from [10−1]": 7.0}, "hole_density_of_states_mass_mₑ": 4.5, "effective_density_of_valence_states_at_300_K_per_cm3": 2.4e+20, "valence_top_at": "near k = (0, 0.65, 0)", "distance_to_the_next_valence_band_of_its_spin_eV": 0.0, "distance_to_the_valence_top_of_the_other_spin_eV": 0.18}, "ground_state": {"method": "r²SCAN+rVV10", "program": "dft", "energy_above_hull_meV_per_atom": 83, "magnetic_order": "ferromagnetic"}, "notes_on_the_results": {"notes": ["Electrons, whose edge lies at Γ: 67 mₑ along a, 68 along b and 450 normal to the ab plane, with a harmonic mean of 94. Their density-of-states mass, that of one band with both spins which would hold as many carriers as all their valleys do, is 20.4 mₑ. At the edge's own wavevector, the next band of its spin lies 0.03 eV higher. Among the states within 0.1 eV of the edge, that vertical distance falls to zero. The other spin's edge lies about 0.12 eV higher.", "HSE06 puts the valence top at zone-boundary point k = (0.5, 0.5, 0), so the holes' masses may differ from these.", "The gap of these bands, 0.52 eV, is well under HSE06's, 1.14, but HSE06 can overstate the gaps of such compounds, so either may be the nearer.", "The real crystal may be a metal, without these band edges.", "The conduction band may be cerium's 4f, which r²SCAN misplaces.", "The remaining notes are on the crystal's structure and ground state.", "Its Ce comes out tetravalent, with no moment, which is doubtful in a compound without N, O, F or Cl: in our tests Ce was trivalent in all 30 such compounds that had a gap and a measured structure, though most of their formulas ask for that. So the real crystal, if it exists, may have moments on Ce, and then a narrower gap or none, whatever the method's usual error."], "on_the_method": {"known_error": "We have no test on magnets or on bands as narrow as its electrons' and holes', whose masses depend strongly on the functional, and whose real carriers often hop as small polarons."}}, "run_times": {"this_property": ["r²SCAN+rVV10 single point with band energies, 7 runs (11 atoms, 162 k-points, spin-polarised): from 25 s (bands at 1 k-point) to 1.8 min (bands at 320 k-points) on 16 vCPUs (Intel Xeon), summing to 6.8 min.", "BoltzTraP2, band interpolation and Boltzmann transport (11 atoms, 29 bands, 638 irreducible k-points): 38 s on 4 vCPUs (Intel Xeon).", "Together these used 1.9 vCPU-hours."]}}